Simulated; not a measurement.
{"formula": "TiIrSb", "space_group": "F-43m", "property": "lattice thermal conductivity", "of": {"temperature_K": 600}, "method": {"name": "the phonons' Boltzmann equation with three-phonon, four-phonon and isotope scattering, and wave-like tunnelling between branches, on forces from r²SCAN", "program": "The DFT code, phono3py 4.13 and FourPhonon 1.3, with our own scripts for the force constants", "known_error": "In our test of r²SCAN near 300 K on 44 crystals that are bonded in three dimensions, it lay typically 13% above single crystals' measured values and 50% above polycrystals', and one in ten was off by a factor of 2."}, "notes": ["The crystal is taken as perfectly ordered, and any mixing of its elements on one kind of site, as in a solid solution, would usually lower the conductivity, and greatly if their masses differ widely.", "The conductivity is a mean over directions, for the perfect lattice as it is at 0 K, whether or not that survives to this temperature.", "The force constants were fitted to the forces in 78 randomly displaced supercells, with Born charges found by perturbation theory with r²SCAN.", "The strongest bonds set the cubic forces' share, which says little of a loosely held atom.", "The carriers' medians are weighted by the heat that each mode carries, and that of the free path needn't be the product of the other two. These medians follow whichever modes still carry the heat, so more scattering can raise them.", "Branches are counted from the lowest at each wavevector.", "The phonons' mesh has 4,913 wavevectors, and a listed mode's share of the heat is that of all its equivalent wavevectors together. The modes nearest Γ also stand for the longer waves that the mesh misses, so their shares, and those of the lowest frequencies, depend on the mesh.", "Tunnelling between branches is in the conductivity, and is left out of the shares of the heat and of the medians.", "The grains' walls are taken to scatter every phonon.", "Wavevectors q are in the reciprocal axes of the conventional cell.", "The values leave out spin–orbit coupling.", "The remaining notes are on the crystal's structure and ground state.", "With spin–orbit coupling a gap in r²SCAN is usually too narrow, so it needn't be nearer the real one than the gap without."], "caution": "The crystal's structure or ground state is in some doubt; see the notes after the results.", "values": {"conductivity_W_per_m_K": 10, "isotopically_pure_conductivity_W_per_m_K": 11, "conductivity_in_100_nm_grains_W_per_m_K": 6.3, "frequency_below_which_heat_is_carried_in_100_nm_grains_cm-1": {"50%": 82, "90%": 169}, "percent_of_heat_by_the_lowest_three_branches_in_100_nm_grains": 87, "lattice_thermal_diffusivity_mm2_per_s": 4.9, "isochoric_heat_capacity_MJ_per_m3_K": 2.11, "heat_carriers": {"median_free_path_nm": 41, "median_speed_km_per_s": 2.5, "median_lifetime_ps": 16, "percent_of_heat_capacity_that_carries_half_the_heat": 2.0}, "frequency_below_which_heat_is_carried_cm-1": {"50%": 68, "90%": 135}, "percent_of_heat_by_frequency_cm-1": {"0 to 20": 10, "20 to 40": 19, "40 to 60": 13, "60 to 80": 22, "80 to 100": 13, "100 to 120": 9, "120 to 140": 5, "140 to 160": 2, "160 to 180": 2, "180 to 200": 2, "over 200": 3}, "percent_of_heat_by_branch": {"1": 25, "2": 30, "3": 37, "4": 4, "5": 0, "6": 1, "7 to 9": 3}, "modes_that_carry_the_most_heat": [{"branch": 3, "at": "q = (1/17, 1/17, 1/17)", "equivalent_wavevectors": 8, "frequency_cm-1": 28, "speed_km_per_s": 5.1, "lifetime_ps": 110, "percent_of_heat": 5.8}, {"branch": 2, "at": "q = (1/17, 1/17, 1/17)", "equivalent_wavevectors": 8, "frequency_cm-1": 14, "speed_km_per_s": 2.5, "lifetime_ps": 250, "percent_of_heat": 3.2}, {"branch": 1, "at": "q = (1/17, 1/17, 1/17)", "equivalent_wavevectors": 8, "frequency_cm-1": 14, "speed_km_per_s": 2.5, "lifetime_ps": 250, "percent_of_heat": 3.2}, {"branch": 3, "at": "q = (2/17, 0, 0)", "equivalent_wavevectors": 6, "frequency_cm-1": 32, "speed_km_per_s": 4.9, "lifetime_ps": 87, "percent_of_heat": 3.0}, {"branch": 3, "at": "q = (3/17, 1/17, 1/17)", "equivalent_wavevectors": 24, "frequency_cm-1": 52, "speed_km_per_s": 4.7, "lifetime_ps": 24, "percent_of_heat": 2.3}, {"branch": 3, "at": "q = (4/17, 2/17, 0)", "equivalent_wavevectors": 24, "frequency_cm-1": 69, "speed_km_per_s": 4.4, "lifetime_ps": 27, "percent_of_heat": 2.0}, {"branch": 3, "at": "q = (3/17, 3/17, 1/17)", "equivalent_wavevectors": 24, "frequency_cm-1": 68, "speed_km_per_s": 4.4, "lifetime_ps": 23, "percent_of_heat": 1.8}, {"branch": 1, "at": "q = (3/17, 1/17, 1/17)", "equivalent_wavevectors": 24, "frequency_cm-1": 28, "speed_km_per_s": 2.6, "lifetime_ps": 57, "percent_of_heat": 1.6}], "heat_capacity_weighted_anharmonic_linewidth_percent_of_frequency": 0.97, "cubic_forces_at_classical_thermal_displacements_percent_of_harmonic": 19, "four_phonon_percent_of_heat_carrying_phonons_scattering": 7, "tunnelling_percent_of_conductivity": 1}, "structure": {"cell": {"a": 6.137}, "sites": [["Ti", "4a", 0, 0, 0], ["Ir", "4c", 0.25, 0.25, 0.25], ["Sb", "4b", 0.5, 0.5, 0.5]], "relaxed_in": "r²SCAN", "starting_structure": "a calculated one from the Alexandria database"}, "ground_state": {"method": "r²SCAN", "program": "dft", "energy_above_hull_meV_per_atom": 0, "magnetic_order": "none"}, "notes_on_the_results": {"notes": ["The conductivity would be 9% higher without four-phonon scattering, and 3% lower in the relaxation-time approximation.", "Our own correction for the longest sound waves, which phono3py's mesh samples poorly, gives 9% of the conductivity.", "By the fitted force constants, the lowest optical mode at Γ is 192 cm⁻¹, with 60% of its kinetic energy on Sb and 40% on Ir; and the lowest mode of the waves that double the cell, at L, is 88 cm⁻¹, moving the atoms mostly across the wavevector, with 69% of its kinetic energy on Ir and 28% on Sb.", "A separate calculation of its harmonic spectrum, by frozen waves, found no imaginary mode at its own wavevectors.", "The remaining notes are on the crystal's structure and ground state.", "Without spin–orbit coupling, a narrow gap in r²SCAN of a compound of Sb, Te, Hg or Tl can be too wide as well as too narrow."]}, "run_times": {"this_property": ["Drawing of randomly displaced supercells: 1 s on 4 vCPUs (Intel Xeon).", "r²SCAN single point, 76 runs: from 18 s (18 atoms, 18 k-points) to 40 s (24 atoms, 24 k-points) on 4 vCPUs, summing to 35 min.", "r²SCAN single point, 6 runs (30 atoms): from 15 s (18 k-points) to 26 s (36 k-points) on 16 vCPUs (AMD EPYC), summing to 1.9 min.", "r²SCAN DFPT permittivity and Born charges with their ground state (3 atoms, 6×6×6 k-mesh, further k-points of its own for the field's response): 8 s on 4 vCPUs (AMD EPYC).", "phono3py and FourPhonon, phonon Boltzmann transport with three-phonon scattering and randomly sampled four-phonon processes, after a fit of force constants to given forces (3 atoms, 4,913 three-phonon q-points): 68 s on 16 vCPUs (Intel Xeon).", "Together these used 3.2 vCPU-hours."]}}